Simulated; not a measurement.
{"formula": "SbSBr", "space_group": "Pnma", "property": "relaxed structure and ground state", "method": {"name": "PBE", "program": "dft", "in_general": "The crystal is relaxed with density functional theory in a plane-wave PAW code, using PBE, a GGA functional, with spin. DFT starts from a learned potential's guess (PET-MAD or PET-OMat) where that lies near the starting structure, and from the starting structure too where the guess goes far. A few collinear magnetic orders are tried wherever a moment survives, and the relaxation keeps the starting symmetry unless such an order lowers it. All this is at 0 K, for perfectly ordered crystals, without zero-point energy, spin–orbit coupling, a Hubbard U or long-range dispersion forces."}, "structure": {"cell": {"a": 8.548, "b": 3.989, "c": 10.929}, "sites": [["Sb", "4c", 0.0975, 0.25, 0.1287], ["S", "4c", 0.3341, 0.25, 0.4711], ["Br", "4c", 0.0432, 0.25, 0.7065]], "relaxed_in": "PBE", "starting_structure": "a measured one from the Crystallography Open Database", "before_relaxation": {"space_group": "Pnma", "cell": {"a": 8.178, "b": 3.934, "c": 9.7}, "sites": [["Sb", "4c", 0.1231, 0.25, 0.1321], ["S", "4c", 0.337, 0.25, 0.4518], ["Br", "4c", 0.0132, 0.25, 0.6768]]}}, "values": {"volume_Å3_per_atom": 31.06, "density_g_per_cm3": 4.17, "formation_energy_eV_per_atom": -0.452, "band_gap_eV": 1.68, "least_direct_gap_eV": 1.7, "magnetic_order": "none"}, "measured": ["Measured at an unlisted temperature: a = 8.178 Å, b = 3.934 Å and c = 9.700 Å (Inushima, Journal of Physics and Chemistry of Solids 60, 587, 1999; COD 1521208). The relaxed volume is 19.4% larger. In the measured cell, the relaxed fractional coordinates put the farthest atom 0.38 Å from its measured place."], "notes_on_the_results": {"notes": ["Relaxed SbSBr: space group Pnma, 12 atoms in the primitive cell, 31.06 Å³ per atom, 4.17 g/cm³", "Neighbours: Sb has 3 S (1 at 2.50 and 2 at 2.70 Å) and 2 Br at 2.94 Å. S has 3 Sb (1 at 2.50 and 2 at 2.70 Å). Br has 2 Sb at 2.94 Å (85° apart). The shortest Sb–Sb distance is 3.83 Å.", "The strongest bonds, judged by their lengths, form chains, and the shortest contact between those is S–Br at 3.58 Å.", "DFT ends in this structure from a learned potential's guess, which lay near the starting structure.", "Formation energy: −0.452 eV per atom, from rhombohedral Sb (space group R-3m), orthorhombic S₈ (space group Fddd) and solid Br₂ (space group Cmce).", "Magnetism: no moments survive from a start with parallel spins.", "Band gap (PBE): 1.68 eV, indirect, from a point near k = (0.22, 0, 0) to Γ. At their nearest, the two edges' k-points lie 0.16 Å⁻¹ apart. The least direct gap is 1.70 eV, at Γ. Here k is in the reciprocal axes of the conventional cell."]}, "run_times": {"this_calculation": ["PBE single point (12 atoms, 36 k-points, spin-polarised): 25 s on 4 vCPUs (Intel Xeon).", "PBE relaxation, 2 runs (12 atoms, 36 k-points): 18 s (2 steps) and 31 s (10 steps) on 4 vCPUs (Intel Xeon).", "PBE relaxation (12 atoms, 120 k-points, 2 steps): 7 s on 16 vCPUs (Intel Xeon).", "PBE single point with band energies, 2 runs (12 atoms, 36 k-points): 22 s (bands at 32 k-points) and 78 s (bands at 67 k-points) on 4 vCPUs (Intel Xeon).", "Together these used 13 vCPU-minutes."]}}